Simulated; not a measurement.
{"formula": "LaZrSbO6", "space_group": "P-31c", "property": "band gap under pressure", "method": {"name": "r²SCAN, from cells of slightly less and more volume with the shape and atoms relaxed, at 0 K", "program": "dft", "known_error": "In our tests of r²SCAN on nine mostly stiff crystals without moments, the gap's dE/d ln V was on average 1.0 eV from the measured one and its dE/dP 7 meV per GPa, though a soft crystal's error per GPa can be many times that."}, "notes": ["The slopes leave out spin–orbit coupling, which can change them.", "The remaining notes are on the crystal's structure and ground state.", "The gap in r²SCAN is typically 20 to 30% too narrow, by our tests."], "values": {"gap_slope_with_pressure_meV_per_GPa": 32.3, "gap_slope_with_log_volume_eV": -4.19, "least_direct_gap_slope_with_log_volume_eV": -3.77, "hydrostatic_bulk_modulus_GPa": 130}, "structure": {"cell": {"a": 5.422, "c": 10.268}, "sites": [["La", "2b", 0, 0, 0], ["Zr", "2c", "1/3", "2/3", 0.25], ["Sb", "2d", "2/3", "1/3", 0.25], ["O", "12i", 0.0158, 0.3753, 0.6422]], "relaxed_in": "r²SCAN", "starting_structure": "a calculated one from the Alexandria database"}, "ground_state": {"method": "r²SCAN", "program": "dft", "energy_above_hull_meV_per_atom": 48, "band_gap_eV": 4.3, "band_gap_with_spin_orbit_eV": 4.3, "magnetic_order": "none"}, "notes_on_the_results": {"notes": ["With 2% less and more volume (steps of 0.02 in ln V), and the shape and atoms relaxed, the pressure changes by +2.69 and −2.50 GPa, which is a bulk modulus of 130 GPa. Each 1% of volume changes a by 0.18% and c by 0.63%.", "The r²SCAN gap changes by +82 meV when squeezed and by −85 meV when stretched, so dE/d ln V is −4.19 eV and dE/dP is 32.3 meV per GPa.", "The least direct gap changes by +75 meV when squeezed and by −76 meV when stretched, so its dE/d ln V is −3.77 eV and its dE/dP is 29.1 meV per GPa."]}, "run_times": {"this_property": ["r²SCAN relaxation in a fixed cell, 5 runs (18 atoms, 196 k-points): from 8 s (1 step) to 14 s (4 steps) on 16 vCPUs (AMD EPYC), summing to 53 s.", "r²SCAN single point with band energies, 3 runs (18 atoms, 48 k-points, bands at 31 k-points): 10 to 11 s each on 4 vCPUs (AMD EPYC), summing to 32 s.", "Together these used 16 vCPU-minutes."]}}